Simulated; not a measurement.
{"film": "amorphous Ga–Zn oxide (Ga:Zn = 2:1)", "defect": "one added F", "series": "Added F atoms in amorphous Ga–Zn oxide (Ga:Zn = 2:1), from site to site", "method": "Plane-wave PAW DFT in our DFT code, at the one k-point (¼, ¼, ¼) and at the film's own fixed lattice. r²SCAN found the structures, with the middle of a smooth cutoff at 330 eV in the searches and then at 540 eV. HSE06, DD-PBE0 and HISS are single points at those structures, at 510 eV. DD-PBE0 has 1/ε∞ = 0.313 of exact exchange, by the film's calculated ε∞, and HISS is a double range-separated hybrid. An even number of electrons was relaxed without spin, and then tested for a lower magnetic state in r²SCAN, but not in the hybrids. \"HSE06, relaxed\" is no single point, but has each structure converged again in HSE06. At each charge DFT relaxed starting structures about the site. Where a first round of those gave a form of the wanted sort, with an even number of electrons, a learned potential proposed more. The lowest form of that sort was taken, which needn't be the lowest in the cell. Where hops were searched, it then settled, step by step, into any lower minimum that it reaches with its charge kept, either over less than 0.2 eV or, if that minimum is no hop away, by a way no higher than its lowest hop. The film wasn't annealed about it. Only the ion F⁻ was searched, between the film's atoms or in the place of an O that it pushes out. The first starts lay within about 3.5 Å of the chosen O, and were followed wherever they relaxed to. A formation energy has the Fermi level at the same method's conduction edge, counts F from ½F₂ at rest, and has Kumagai and Oba's correction for a charge's images. The edges are from a 2×2×2 mesh through Γ. Electrons that spread over more than a quarter of the atoms are the band's, and give no value. Atoms' charges and spins, lengths and harmonic wavenumbers are r²SCAN's, the last with all but the defect's own atoms held. A free energy adds the ideal gases, those atoms' modes and an O₂'s spin states, less the chosen O's three modes for each O of the film that those atoms include or replace, and no other change in the film's vibrations or edges. To see whether the glass itself had relaxed, each of r²SCAN's forms was undone and relaxed, which can miss a gain. A form one hop away wasn't, and may include one. It's the end of a hop that was recorded, and others may end lower. In, Ga and Zn count as bonded to O, F or N within 2.65, 2.35 and 2.5 Å, and to Cl within 0.35 more. Two anions are bonded within 2.1 Å, or 2.3 with Cl. A metal's count of O leaves out an added O₂. Its bond to O is broken or made if it passes that length by 0.15 Å on both sides. Coordinates are in Å from the middle of the defect's anions, or from the O that has most of a lone hole, as are a form's distances to the chosen site and to other forms. The film's change leaves out any atom that is added or taken out, with its bonds.", "film's_making": "The film is modelled by 8 cubic, periodic and stoichiometric cells of 168 atoms, with no surface and no hydrogen of their own. A learned potential cooled each from a melt, at 10 K/ps from 1,900 to 700 K, at no pressure. r²SCAN relaxed the cells to zero pressure, though a cube keeps a shear stress of about 1 GPa, and aged them: it put a vacancy (neutral, and +2) or a proton at each O, or a hydride beside each metal atom, relaxed, undid that and relaxed again, and kept any form that was over 0.04 eV lower with no O–O or metal–metal bond. A wider search can still find lower ones. A sputtered or ALD film isn't made so, and its structure may differ.", "known_errors": "At 30 sites of ten such defects in three compositions, r²SCAN's search was repeated with up to twice the starts and other random shakes. Of their 55 forms, 51 kept their energy within 0.05 eV. The other four differed by 0.3 to 0.5 eV (20 to 35% of r²SCAN's mean gap), two each way, so a search can miss a lower form. In cells four times as large, relaxed again in r²SCAN at the lower cutoff and with no new search, 55 formation energies moved by 0.13 eV, and 39 levels by 0.12 (root mean squares; both about 9% of that gap). Those of charged added O, of two holes and of two trapped electrons moved by up to 0.5. At the same structures, 16 r²SCAN levels differed in VASP by 0.04 eV, and 47 formation energies by 0.08 (root mean squares; 3 and 6% of that gap).", "lab_check": "No energy or level of this defect in an amorphous film was compared with a measurement, so those and their trends with composition are unchecked. In crystals, the enthalpies of making ZnF₂ and GaF₃ from their metals' oxides and F₂, with O₂ given off, were compared with measured ones, at 298 K and with r²SCAN's harmonic modes. HSE06's were 2.5% off (0.05 eV for each F; a root mean square), within our bar of 0.2 eV, r²SCAN's and DD-PBE0's 3%, and HISS's 6%. HSE06's gap of amorphous InGaZnO₄ is 21% under measured ones, and DD-PBE0's and HISS's are 8 to 9% over.", "cell": {"atoms": "Ga48 Zn24 O96", "side_Å": 12.9, "film's_density_g/cm³": 5.08}, "site": "cell 7, site 112, an O that was chosen at random, apart from its cell's others", "cell's_gap_eV": {"r²SCAN": 1.65, "HSE06": 2.89, "DD-PBE0": 4.23, "HISS": 3.79, "HSE06, relaxed": 2.83}, "calculated_static_permittivity_in_the_correction": 10.4, "charges": [{"charge": "−1", "starting_structures": "45", "it_is": "a fluoride ion", "its_anions": [{"atom": "F", "its_metals_(and_how_many_O_each_has)": "Ga at 1.98 Å (4 O), Ga at 2.04 Å (5 O)", "Bader_charge_e": -0.81}], "from_the_chosen_site_Å": 4.0, "film's_change": {"furthest_move": "Zn by 0.54 Å", "move_over_0.5_Å": "1 Zn and 1 O", "bonds_broken": "1 Zn–O", "bonds_made": "1 Ga–O and 1 Zn–O"}, "atoms_within_3.5_Å_xyz": "F 0.00 0.00 0.00; Ga 1.84 -0.74 -0.06; Ga -0.73 1.85 -0.47; O -2.12 1.00 0.71; O 1.45 -0.83 -1.89; Ga -2.42 -0.81 0.53; O 1.38 -1.70 1.54; O 0.86 2.16 -1.51; O 2.49 0.91 0.83; O 0.32 2.65 0.99; O -2.21 -1.44 -1.16; O -0.15 0.47 2.85; Ga -0.06 -1.34 2.63; O -1.54 -2.02 1.68; O -1.60 1.35 -2.25; Ga 2.09 2.41 -0.18; Ga -1.71 1.31 2.52; Zn 1.58 0.94 -2.83; Zn 1.69 1.24 2.67; Ga -2.13 -0.37 -2.63", "its_own_atoms'_wavenumbers_cm⁻¹": [418, 268, 234], "formation_energy_eV": {"r²SCAN": -3.29, "HSE06": -3.27, "DD-PBE0": -3.9, "HISS": -3.86, "HSE06, relaxed": -3.27}, "of_which_the_images'_correction_in_r²SCAN_eV": 0.14, "to_add_for_a_free_energy_eV": {"against": "1 bar of F₂", "100 °C": 0.33}}], "note_on_the_runs": "A run of rough relaxations has up to four, with the time of all and the steps of the longest.", "run_times": ["rough r²SCAN relaxations of a search, in our DFT code, 13 runs (168 to 169 atoms): 95 to 1,671 s each on 4 vCPUs (AMD EPYC, Intel Xeon).", "relaxations with a learned potential, and not DFT (169 atoms): 7 s on one shared H100.", "r²SCAN relaxation and single point, in our DFT code (169 atoms): 218 s on 8 vCPUs (Intel Xeon).", "single points in HSE06, DD-PBE0, HISS, with the search for lower states, in our DFT code (169 atoms): 39 s on one H100.", "HSE06 relaxation and single point, in our DFT code (169 atoms): 21 s on one H100.", "r²SCAN force constants by finite differences, in our DFT code, 2 runs (168 to 169 atoms): 261 to 420 s each on 8 vCPUs (AMD EPYC, Intel Xeon).", "the molecule F₂ in each method, with its modes, in our DFT code (2 atoms): 292 s on 8 vCPUs (AMD EPYC).", "rough r²SCAN relaxations of a search, in our DFT code (168 atoms): 8 s on one H200.", "r²SCAN relaxation and single point, in our DFT code (168 atoms): 11 s on one H200.", "single points in HSE06, DD-PBE0, HISS, with the search for lower states, in our DFT code (168 atoms): 35 s on one H200.", "HSE06 relaxation and single point, in our DFT code (168 atoms): 19 s on one H200.", "single points in r²SCAN, HSE06, DD-PBE0, HISS, with the search for lower states, in our DFT code (168 atoms): 110 s on one H200.", "single points in HSE06, with the search for lower states, in our DFT code (168 atoms): 32 s on one H200."]}